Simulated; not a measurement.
{"formula": "La2SiO4Te", "space_group": "Pbcm", "property": "shifts of the vibrations at Γ with pressure", "method": {"name": "harmonic modes at Γ, from force constants by perturbation theory in r²SCAN, in cells with 2% less and more volume, with the shape and atoms relaxed", "program": "The DFT code, with our own scripts for the modes and their slopes", "known_error": "In our tests on 14 insulators without moments, half of 62 measured slopes, all under 10 cm⁻¹ per GPa, were met within 0.4, and nine in ten within 1.1."}, "notes": ["A Grüneisen parameter is −d ln ν/d ln V, and a slope is that times the frequency over the bulk modulus, both at zero pressure and 0 K.", "Under 50 cm⁻¹ neither a Grüneisen parameter nor a slope counts as a value, since a small error in the forces can change them much.", "In our tests, two codes' Grüneisen parameters differed by up to 0.15 for lines above 170 cm⁻¹, and mostly by up to 0.4 for those from 90 to 150, and none under 90 was compared. For a line near 90 cm⁻¹ that pressure softens fast, they were −5.9 and −4.4.", "Polar modes are taken at their transverse frequencies.", "The values leave out spin–orbit coupling.", "The remaining notes are on the crystal's structure and ground state.", "The gap in r²SCAN is typically 20 to 30% too narrow, by our tests."], "values": {"highest_mode_slope_cm-1_per_GPa": 5.2, "highest_mode_gruneisen_parameter": 0.6, "least_gruneisen_parameter_of_modes_from_50_cm-1": -0.1, "modes": [{"frequency_cm-1": 48, "symmetry": "B1u", "allowed_in": "infrared", "gruneisen_parameter": null, "slope_cm-1_per_GPa": null, "kinetic_energy_and_motion": "La 88%"}, {"frequency_cm-1": 57, "symmetry": "Ag", "allowed_in": "Raman", "gruneisen_parameter": 2.6, "slope_cm-1_per_GPa": 1.4, "kinetic_energy_and_motion": "Te 87%"}, {"frequency_cm-1": 57, "symmetry": "B2u", "allowed_in": "infrared", "gruneisen_parameter": 4.7, "slope_cm-1_per_GPa": 2.5, "kinetic_energy_and_motion": "Te 53%, La 46%"}, {"frequency_cm-1": 64, "symmetry": "B2g", "allowed_in": "Raman", "gruneisen_parameter": 3.0, "slope_cm-1_per_GPa": 1.8, "kinetic_energy_and_motion": "Te 48%, La 46%"}, {"frequency_cm-1": 66, "symmetry": "B1g", "allowed_in": "Raman", "gruneisen_parameter": 1.7, "slope_cm-1_per_GPa": 1.0, "kinetic_energy_and_motion": "La 75%, Te 23%"}, {"frequency_cm-1": 83, "symmetry": "B1g", "allowed_in": "Raman", "gruneisen_parameter": 1.2, "slope_cm-1_per_GPa": 0.9, "kinetic_energy_and_motion": "La 83%, Te 16%"}, {"frequency_cm-1": 84, "symmetry": "Au", "allowed_in": "neither Raman nor infrared", "gruneisen_parameter": 1.3, "slope_cm-1_per_GPa": 1.0, "kinetic_energy_and_motion": "La 73%, O 16%"}, {"frequency_cm-1": 91, "symmetry": "B2u", "allowed_in": "infrared", "gruneisen_parameter": 2.1, "slope_cm-1_per_GPa": 1.8, "kinetic_energy_and_motion": "La 64%, Te 31%"}, {"frequency_cm-1": 94, "symmetry": "B2g", "allowed_in": "Raman", "gruneisen_parameter": 3.1, "slope_cm-1_per_GPa": 2.7, "kinetic_energy_and_motion": "La 94%"}, {"frequency_cm-1": 95, "symmetry": "B1g", "allowed_in": "Raman", "gruneisen_parameter": 1.7, "slope_cm-1_per_GPa": 1.5, "kinetic_energy_and_motion": "Te 92%"}, {"frequency_cm-1": 96, "symmetry": "B3g", "allowed_in": "Raman", "gruneisen_parameter": 2.1, "slope_cm-1_per_GPa": 1.9, "kinetic_energy_and_motion": "La 46%, Te 42%"}, {"frequency_cm-1": 97, "symmetry": "Ag", "allowed_in": "Raman", "gruneisen_parameter": 1.9, "slope_cm-1_per_GPa": 1.8, "kinetic_energy_and_motion": "La 74%, Te 23%"}, {"frequency_cm-1": 98, "symmetry": "B2u", "allowed_in": "infrared", "gruneisen_parameter": 2.2, "slope_cm-1_per_GPa": 2.0, "kinetic_energy_and_motion": "La 76%, Te 21%"}, {"frequency_cm-1": 98, "symmetry": "Au", "allowed_in": "neither Raman nor infrared", "gruneisen_parameter": 1.9, "slope_cm-1_per_GPa": 1.7, "kinetic_energy_and_motion": "Te 97%"}, {"frequency_cm-1": 99, "symmetry": "Ag", "allowed_in": "Raman", "gruneisen_parameter": 1.3, "slope_cm-1_per_GPa": 1.2, "kinetic_energy_and_motion": "La 66%, Te 31%"}, {"frequency_cm-1": 102, "symmetry": "B3u", "allowed_in": "infrared", "gruneisen_parameter": 1.6, "slope_cm-1_per_GPa": 1.5, "kinetic_energy_and_motion": "Te 95%"}, {"frequency_cm-1": 104, "symmetry": "B1u", "allowed_in": "infrared", "gruneisen_parameter": 2.4, "slope_cm-1_per_GPa": 2.4, "kinetic_energy_and_motion": "Te 62%, La 36%"}, {"frequency_cm-1": 105, "symmetry": "B2g", "allowed_in": "Raman", "gruneisen_parameter": 1.7, "slope_cm-1_per_GPa": 1.6, "kinetic_energy_and_motion": "La 52%, Te 44%"}, {"frequency_cm-1": 111, "symmetry": "B3g", "allowed_in": "Raman", "gruneisen_parameter": 1.5, "slope_cm-1_per_GPa": 1.5, "kinetic_energy_and_motion": "Te 50%, La 45%"}, {"frequency_cm-1": 113, "symmetry": "B3u", "allowed_in": "infrared", "gruneisen_parameter": 1.3, "slope_cm-1_per_GPa": 1.3, "kinetic_energy_and_motion": "La 82%"}, {"frequency_cm-1": 117, "symmetry": "Ag", "allowed_in": "Raman", "gruneisen_parameter": 1.6, "slope_cm-1_per_GPa": 1.8, "kinetic_energy_and_motion": "La 84%"}, {"frequency_cm-1": 119, "symmetry": "B2u", "allowed_in": "infrared", "gruneisen_parameter": 1.7, "slope_cm-1_per_GPa": 1.9, "kinetic_energy_and_motion": "La 73%, Te 22%"}, {"frequency_cm-1": 119, "symmetry": "B1u", "allowed_in": "infrared", "gruneisen_parameter": 1.6, "slope_cm-1_per_GPa": 1.8, "kinetic_energy_and_motion": "La 90%"}, {"frequency_cm-1": 125, "symmetry": "Au", "allowed_in": "neither Raman nor infrared", "gruneisen_parameter": 2.8, "slope_cm-1_per_GPa": 3.3, "kinetic_energy_and_motion": "La 96%"}, {"frequency_cm-1": 126, "symmetry": "B1g", "allowed_in": "Raman", "gruneisen_parameter": 2.2, "slope_cm-1_per_GPa": 2.5, "kinetic_energy_and_motion": "La 46%, Te 42%"}, {"frequency_cm-1": 135, "symmetry": "Ag", "allowed_in": "Raman", "gruneisen_parameter": 1.9, "slope_cm-1_per_GPa": 2.4, "kinetic_energy_and_motion": "Te 52%, La 46%"}, {"frequency_cm-1": 136, "symmetry": "B2u", "allowed_in": "infrared", "gruneisen_parameter": 2.2, "slope_cm-1_per_GPa": 2.8, "kinetic_energy_and_motion": "La 52%, Te 45%"}, {"frequency_cm-1": 136, "symmetry": "B3u", "allowed_in": "infrared", "gruneisen_parameter": 2.0, "slope_cm-1_per_GPa": 2.5, "kinetic_energy_and_motion": "Te 66%, La 33%"}, {"frequency_cm-1": 137, "symmetry": "B1g", "allowed_in": "Raman", "gruneisen_parameter": 2.0, "slope_cm-1_per_GPa": 2.5, "kinetic_energy_and_motion": "La 81%, Te 17%"}, {"frequency_cm-1": 139, "symmetry": "B2g", "allowed_in": "Raman", "gruneisen_parameter": 1.9, "slope_cm-1_per_GPa": 2.5, "kinetic_energy_and_motion": "La 96%"}, {"frequency_cm-1": 159, "symmetry": "B1g", "allowed_in": "Raman", "gruneisen_parameter": 1.7, "slope_cm-1_per_GPa": 2.5, "kinetic_energy_and_motion": "La 91%"}, {"frequency_cm-1": 163, "symmetry": "B1u", "allowed_in": "infrared", "gruneisen_parameter": 3.9, "slope_cm-1_per_GPa": 5.9, "kinetic_energy_and_motion": "O 58%, Si 32%; shifts SiO₄ groups"}, {"frequency_cm-1": 169, "symmetry": "B3g", "allowed_in": "Raman", "gruneisen_parameter": 1.5, "slope_cm-1_per_GPa": 2.3, "kinetic_energy_and_motion": "La 92%"}, {"frequency_cm-1": 173, "symmetry": "B3u", "allowed_in": "infrared", "gruneisen_parameter": 1.53, "slope_cm-1_per_GPa": 2.5, "kinetic_energy_and_motion": "La 97%"}, {"frequency_cm-1": 176, "symmetry": "B2u", "allowed_in": "infrared", "gruneisen_parameter": 3.68, "slope_cm-1_per_GPa": 6.0, "kinetic_energy_and_motion": "O 49%, Si 26%, La 23%; shifts SiO₄ groups"}, {"frequency_cm-1": 188, "symmetry": "B2g", "allowed_in": "Raman", "gruneisen_parameter": 2.84, "slope_cm-1_per_GPa": 5.0, "kinetic_energy_and_motion": "O 58%, Si 34%; shifts SiO₄ groups"}, {"frequency_cm-1": 195, "symmetry": "B1g", "allowed_in": "Raman", "gruneisen_parameter": 2.56, "slope_cm-1_per_GPa": 4.6, "kinetic_energy_and_motion": "O 56%, Si 35%; shifts SiO₄ groups"}, {"frequency_cm-1": 201, "symmetry": "B2g", "allowed_in": "Raman", "gruneisen_parameter": 1.86, "slope_cm-1_per_GPa": 3.5, "kinetic_energy_and_motion": "O 93%; turns SiO₄ groups"}, {"frequency_cm-1": 212, "symmetry": "B1g", "allowed_in": "Raman", "gruneisen_parameter": 2.22, "slope_cm-1_per_GPa": 4.4, "kinetic_energy_and_motion": "O 94%; turns SiO₄ groups"}, {"frequency_cm-1": 219, "symmetry": "B3g", "allowed_in": "Raman", "gruneisen_parameter": 1.29, "slope_cm-1_per_GPa": 2.6, "kinetic_energy_and_motion": "O 72%; shifts SiO₄ groups"}, {"frequency_cm-1": 223, "symmetry": "B1u", "allowed_in": "infrared", "gruneisen_parameter": 3.08, "slope_cm-1_per_GPa": 6.4, "kinetic_energy_and_motion": "O 68%, La 17%; shifts SiO₄ groups"}, {"frequency_cm-1": 224, "symmetry": "Ag", "allowed_in": "Raman", "gruneisen_parameter": 1.31, "slope_cm-1_per_GPa": 2.7, "kinetic_energy_and_motion": "O 70%, Si 17%; shifts SiO₄ groups"}, {"frequency_cm-1": 224, "symmetry": "Au", "allowed_in": "neither Raman nor infrared", "gruneisen_parameter": 2.92, "slope_cm-1_per_GPa": 6.1, "kinetic_energy_and_motion": "O 68%, La 21%; stretches La–O"}, {"frequency_cm-1": 228, "symmetry": "B3u", "allowed_in": "infrared", "gruneisen_parameter": 2.95, "slope_cm-1_per_GPa": 6.3, "kinetic_energy_and_motion": "O 71%, La 17%; stretches La–O"}, {"frequency_cm-1": 248, "symmetry": "B2g", "allowed_in": "Raman", "gruneisen_parameter": 2.0, "slope_cm-1_per_GPa": 4.6, "kinetic_energy_and_motion": "O 84%; stretches La–O"}, {"frequency_cm-1": 250, "symmetry": "Au", "allowed_in": "neither Raman nor infrared", "gruneisen_parameter": 1.08, "slope_cm-1_per_GPa": 2.5, "kinetic_energy_and_motion": "O 90%; turns SiO₄ groups"}, {"frequency_cm-1": 251, "symmetry": "B1u", "allowed_in": "infrared", "gruneisen_parameter": 1.12, "slope_cm-1_per_GPa": 2.6, "kinetic_energy_and_motion": "O 92%; turns SiO₄ groups"}, {"frequency_cm-1": 251, "symmetry": "B3u", "allowed_in": "infrared", "gruneisen_parameter": 0.97, "slope_cm-1_per_GPa": 2.3, "kinetic_energy_and_motion": "O 86%; turns SiO₄ groups"}, {"frequency_cm-1": 257, "symmetry": "B2u", "allowed_in": "infrared", "gruneisen_parameter": 0.98, "slope_cm-1_per_GPa": 2.4, "kinetic_energy_and_motion": "O 91%; turns SiO₄ groups"}, {"frequency_cm-1": 263, "symmetry": "B1g", "allowed_in": "Raman", "gruneisen_parameter": 1.46, "slope_cm-1_per_GPa": 3.6, "kinetic_energy_and_motion": "O 83%; turns SiO₄ groups"}, {"frequency_cm-1": 272, "symmetry": "Ag", "allowed_in": "Raman", "gruneisen_parameter": 2.1, "slope_cm-1_per_GPa": 5.3, "kinetic_energy_and_motion": "O 89%; turns SiO₄ groups"}, {"frequency_cm-1": 272, "symmetry": "B3g", "allowed_in": "Raman", "gruneisen_parameter": 2.01, "slope_cm-1_per_GPa": 5.1, "kinetic_energy_and_motion": "O 90%; turns SiO₄ groups"}, {"frequency_cm-1": 274, "symmetry": "B2u", "allowed_in": "infrared", "gruneisen_parameter": 1.58, "slope_cm-1_per_GPa": 4.0, "kinetic_energy_and_motion": "O 64%, Si 31%; shifts SiO₄ groups"}, {"frequency_cm-1": 280, "symmetry": "B2g", "allowed_in": "Raman", "gruneisen_parameter": 2.05, "slope_cm-1_per_GPa": 5.3, "kinetic_energy_and_motion": "O 82%, Si 16%; stretches La–O"}, {"frequency_cm-1": 295, "symmetry": "B1g", "allowed_in": "Raman", "gruneisen_parameter": 1.95, "slope_cm-1_per_GPa": 5.3, "kinetic_energy_and_motion": "O 75%, Si 21%; stretches La–O"}, {"frequency_cm-1": 321, "symmetry": "B1u", "allowed_in": "infrared", "gruneisen_parameter": 1.74, "slope_cm-1_per_GPa": 5.2, "kinetic_energy_and_motion": "O 96%; turns SiO₄ groups"}, {"frequency_cm-1": 324, "symmetry": "B2u", "allowed_in": "infrared", "gruneisen_parameter": 1.78, "slope_cm-1_per_GPa": 5.4, "kinetic_energy_and_motion": "O 94%; turns SiO₄ groups"}, {"frequency_cm-1": 341, "symmetry": "Ag", "allowed_in": "Raman", "gruneisen_parameter": 0.85, "slope_cm-1_per_GPa": 2.7, "kinetic_energy_and_motion": "O 98%; bends SiO₄ groups"}, {"frequency_cm-1": 344, "symmetry": "B3g", "allowed_in": "Raman", "gruneisen_parameter": 0.81, "slope_cm-1_per_GPa": 2.6, "kinetic_energy_and_motion": "O 98%; bends SiO₄ groups"}, {"frequency_cm-1": 347, "symmetry": "Au", "allowed_in": "neither Raman nor infrared", "gruneisen_parameter": 0.71, "slope_cm-1_per_GPa": 2.3, "kinetic_energy_and_motion": "O 99%; bends SiO₄ groups"}, {"frequency_cm-1": 367, "symmetry": "B3u", "allowed_in": "infrared", "gruneisen_parameter": 0.74, "slope_cm-1_per_GPa": 2.5, "kinetic_energy_and_motion": "O 98%; bends SiO₄ groups"}, {"frequency_cm-1": 419, "symmetry": "B1u", "allowed_in": "infrared", "gruneisen_parameter": -0.1, "slope_cm-1_per_GPa": -0.4, "kinetic_energy_and_motion": "O 77%, Si 23%; bends SiO₄ groups"}, {"frequency_cm-1": 428, "symmetry": "B3g", "allowed_in": "Raman", "gruneisen_parameter": 0.81, "slope_cm-1_per_GPa": 3.2, "kinetic_energy_and_motion": "O 98%; bends SiO₄ groups"}, {"frequency_cm-1": 436, "symmetry": "B2u", "allowed_in": "infrared", "gruneisen_parameter": 0.1, "slope_cm-1_per_GPa": 0.4, "kinetic_energy_and_motion": "O 78%, Si 21%; bends SiO₄ groups"}, {"frequency_cm-1": 447, "symmetry": "B2g", "allowed_in": "Raman", "gruneisen_parameter": 0.03, "slope_cm-1_per_GPa": 0.1, "kinetic_energy_and_motion": "O 78%, Si 21%; bends SiO₄ groups"}, {"frequency_cm-1": 449, "symmetry": "Ag", "allowed_in": "Raman", "gruneisen_parameter": 0.81, "slope_cm-1_per_GPa": 3.4, "kinetic_energy_and_motion": "O 99%; bends SiO₄ groups"}, {"frequency_cm-1": 452, "symmetry": "B1g", "allowed_in": "Raman", "gruneisen_parameter": 0.04, "slope_cm-1_per_GPa": 0.2, "kinetic_energy_and_motion": "O 78%, Si 20%; bends SiO₄ groups"}, {"frequency_cm-1": 471, "symmetry": "Au", "allowed_in": "neither Raman nor infrared", "gruneisen_parameter": 0.91, "slope_cm-1_per_GPa": 4.0, "kinetic_energy_and_motion": "O 97%; bends SiO₄ groups"}, {"frequency_cm-1": 496, "symmetry": "B3u", "allowed_in": "infrared", "gruneisen_parameter": 0.99, "slope_cm-1_per_GPa": 4.6, "kinetic_energy_and_motion": "O 98%; bends SiO₄ groups"}, {"frequency_cm-1": 504, "symmetry": "Au", "allowed_in": "neither Raman nor infrared", "gruneisen_parameter": 0.43, "slope_cm-1_per_GPa": 2.0, "kinetic_energy_and_motion": "O 75%, Si 24%; bends SiO₄ groups"}, {"frequency_cm-1": 508, "symmetry": "B1u", "allowed_in": "infrared", "gruneisen_parameter": 0.48, "slope_cm-1_per_GPa": 2.3, "kinetic_energy_and_motion": "O 72%, Si 27%; bends SiO₄ groups"}, {"frequency_cm-1": 510, "symmetry": "B3u", "allowed_in": "infrared", "gruneisen_parameter": 0.44, "slope_cm-1_per_GPa": 2.1, "kinetic_energy_and_motion": "O 74%, Si 25%; bends SiO₄ groups"}, {"frequency_cm-1": 530, "symmetry": "B2u", "allowed_in": "infrared", "gruneisen_parameter": 0.54, "slope_cm-1_per_GPa": 2.7, "kinetic_energy_and_motion": "O 85%; bends SiO₄ groups"}, {"frequency_cm-1": 531, "symmetry": "B2g", "allowed_in": "Raman", "gruneisen_parameter": 0.53, "slope_cm-1_per_GPa": 2.6, "kinetic_energy_and_motion": "O 81%, Si 18%; bends SiO₄ groups"}, {"frequency_cm-1": 532, "symmetry": "Ag", "allowed_in": "Raman", "gruneisen_parameter": 0.52, "slope_cm-1_per_GPa": 2.6, "kinetic_energy_and_motion": "O 77%, Si 22%; bends SiO₄ groups"}, {"frequency_cm-1": 533, "symmetry": "B3g", "allowed_in": "Raman", "gruneisen_parameter": 0.51, "slope_cm-1_per_GPa": 2.5, "kinetic_energy_and_motion": "O 77%, Si 22%; bends SiO₄ groups"}, {"frequency_cm-1": 556, "symmetry": "B1g", "allowed_in": "Raman", "gruneisen_parameter": 0.66, "slope_cm-1_per_GPa": 3.4, "kinetic_energy_and_motion": "O 85%; bends SiO₄ groups"}, {"frequency_cm-1": 799, "symmetry": "B1u", "allowed_in": "infrared", "gruneisen_parameter": 0.66, "slope_cm-1_per_GPa": 4.9, "kinetic_energy_and_motion": "O 58%, Si 42%; stretches Si–O antisymmetrically"}, {"frequency_cm-1": 804, "symmetry": "Au", "allowed_in": "neither Raman nor infrared", "gruneisen_parameter": 0.61, "slope_cm-1_per_GPa": 4.6, "kinetic_energy_and_motion": "O 97%; stretches Si–O symmetrically"}, {"frequency_cm-1": 810, "symmetry": "B3g", "allowed_in": "Raman", "gruneisen_parameter": 0.64, "slope_cm-1_per_GPa": 4.8, "kinetic_energy_and_motion": "O 95%; stretches Si–O"}, {"frequency_cm-1": 811, "symmetry": "B2g", "allowed_in": "Raman", "gruneisen_parameter": 0.67, "slope_cm-1_per_GPa": 5.0, "kinetic_energy_and_motion": "O 58%, Si 42%; stretches Si–O antisymmetrically"}, {"frequency_cm-1": 811, "symmetry": "B3u", "allowed_in": "infrared", "gruneisen_parameter": 0.63, "slope_cm-1_per_GPa": 4.8, "kinetic_energy_and_motion": "O 98%; stretches Si–O symmetrically"}, {"frequency_cm-1": 813, "symmetry": "Ag", "allowed_in": "Raman", "gruneisen_parameter": 0.62, "slope_cm-1_per_GPa": 4.7, "kinetic_energy_and_motion": "O 98%; stretches Si–O symmetrically"}, {"frequency_cm-1": 825, "symmetry": "B1g", "allowed_in": "Raman", "gruneisen_parameter": 0.67, "slope_cm-1_per_GPa": 5.2, "kinetic_energy_and_motion": "O 59%, Si 41%; stretches Si–O antisymmetrically"}, {"frequency_cm-1": 827, "symmetry": "B2u", "allowed_in": "infrared", "gruneisen_parameter": 0.59, "slope_cm-1_per_GPa": 4.6, "kinetic_energy_and_motion": "O 60%, Si 40%; stretches Si–O antisymmetrically"}, {"frequency_cm-1": 888, "symmetry": "B3g", "allowed_in": "Raman", "gruneisen_parameter": 0.59, "slope_cm-1_per_GPa": 4.9, "kinetic_energy_and_motion": "O 58%, Si 42%; stretches Si–O antisymmetrically"}, {"frequency_cm-1": 895, "symmetry": "B1u", "allowed_in": "infrared", "gruneisen_parameter": 0.58, "slope_cm-1_per_GPa": 4.8, "kinetic_energy_and_motion": "O 54%, Si 46%; stretches Si–O antisymmetrically"}, {"frequency_cm-1": 897, "symmetry": "Ag", "allowed_in": "Raman", "gruneisen_parameter": 0.6, "slope_cm-1_per_GPa": 5.0, "kinetic_energy_and_motion": "O 56%, Si 44%; stretches Si–O antisymmetrically"}, {"frequency_cm-1": 898, "symmetry": "Au", "allowed_in": "neither Raman nor infrared", "gruneisen_parameter": 0.6, "slope_cm-1_per_GPa": 5.0, "kinetic_energy_and_motion": "O 55%, Si 45%; stretches Si–O antisymmetrically"}, {"frequency_cm-1": 898, "symmetry": "B2g", "allowed_in": "Raman", "gruneisen_parameter": 0.53, "slope_cm-1_per_GPa": 4.5, "kinetic_energy_and_motion": "O 52%, Si 48%; stretches Si–O antisymmetrically"}, {"frequency_cm-1": 902, "symmetry": "B1g", "allowed_in": "Raman", "gruneisen_parameter": 0.53, "slope_cm-1_per_GPa": 4.4, "kinetic_energy_and_motion": "O 52%, Si 48%; stretches Si–O antisymmetrically"}, {"frequency_cm-1": 902, "symmetry": "B3u", "allowed_in": "infrared", "gruneisen_parameter": 0.6, "slope_cm-1_per_GPa": 5.0, "kinetic_energy_and_motion": "O 55%, Si 45%; stretches Si–O antisymmetrically"}, {"frequency_cm-1": 931, "symmetry": "B2u", "allowed_in": "infrared", "gruneisen_parameter": 0.6, "slope_cm-1_per_GPa": 5.2, "kinetic_energy_and_motion": "O 52%, Si 47%; stretches Si–O antisymmetrically"}], "bulk_modulus_GPa": 108, "percent_change_of_axes_for_1_percent_of_volume": {"a": 0.23, "b": 0.41, "c": 0.36}}, "structure": {"cell": {"a": 6.433, "b": 7.373, "c": 11.386}, "sites": [["La", "4c", 0.1114, 0.25, 0], ["La", "4d", 0.3895, 0.5423, 0.25], ["Si", "4c", 0.6131, 0.25, 0], ["O", "8e", 0.2351, 0.5814, 0.0358], ["O", "8e", 0.4547, 0.2273, 0.613], ["Te", "4d", 0.0986, 0.932, 0.25]], "relaxed_in": "r²SCAN", "starting_structure": "a guess, made by putting other elements into another crystal's structure, and relaxing or resizing it with learned potentials"}, "ground_state": {"method": "r²SCAN", "program": "dft", "energy_above_hull_meV_per_atom": 0, "magnetic_order": "none"}, "notes_on_the_results": {"notes": ["A separate calculation of its harmonic spectrum, by frozen waves, found no imaginary mode at its own wavevectors."]}, "run_times": {"this_property": ["r²SCAN relaxation in a fixed cell, 6 runs (32 atoms, 90 k-points): from 34 s (3 steps) to 67 s (5 steps) on 16 vCPUs, summing to 4.8 min.", "r²SCAN DFPT Γ-point phonons with their ground state, 3 runs (32 atoms, 36 k-points): 2.7 to 3.0 min each on 16 vCPUs (Intel Xeon), summing to 8.6 min.", "Together these used 3.6 vCPU-hours."]}}